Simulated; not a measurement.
{"formula": "Rb2CaNiCl6", "space_group": "R-3m", "property": "orbital make-up of the electronic states", "method": {"name": "r²SCAN+U+rVV10 (U = 2.4 eV on Ni), with Löwdin's projections of the states", "program": "our DFT code", "known_error": "In our tests on eleven compounds of Cr to Ni, VASP's U, which acts on other orbitals than our DFT code's, gave the d states 1 to 9 points more of the valence edge, in one made the lowest empty state another band's, and moved the d states' centre up by up to 0.4 eV and the anion's p down by up to 0.6 in the five where those were compared, while another choice of orbitals often changes a share by 10 to 60% of itself."}, "notes": ["Our DFT code projects the states on free atoms' orbitals, made orthogonal by Löwdin's method, and our own script averages over energy, so counts and shares are approximate.", "A shell's centre is the mean energy of the middle 80% of its filled states, over all its element's atoms, and its marks are the means around their 10% and 90% points. Its count includes its share of the bonds, so a formally empty shell has one too.", "Energies are from the valence-band top, and states are counted down to −12 eV, or −17 for Rb 4p and Cl 3p. A shell may have gaps between its marks, so its centre is a mean and needn't be a level. Weight in a distant band can pull a mark far out, and the centre too.", "The U lowers the filled states of the shell that it acts on and raises the empty ones, so these figures depend on its size.", "The shares of the highest filled and the lowest empty state are means over any states that are degenerate with them. Those within 0.3 eV can differ, since a flatter band nearby can outweigh that state.", "The rest of the states lies in shells that aren't named, such as most elements' outer s, or in no orbital, as between the atoms. Most metals' empty p shells aren't projected on, so their neighbours' counts and shares take in part of that weight.", "The empty d shell of Ca is projected on for the shares, and not for the counts.", "The d shell of Ca is wide enough to take in part of the neighbours' states, so its weight in the filled states can be too high.", "These states are calculated without spin–orbit coupling, which would split Rb 4p.", "The remaining notes are on the crystal's structure and ground state.", "In our tests on five chlorides and bromides, the gap in r²SCAN with a U was up to 1.5 eV too narrow.", "r²SCAN+U+rVV10 can choose the wrong magnetic order, or give one to a crystal that really has none."], "values": {"filled_shells": {"Rb 4p": {"electrons_per_atom": 6.0, "centre_eV": -8.91, "lower_mark_eV": -9.1, "upper_mark_eV": -8.7}, "Ni 3d": {"electrons_per_atom": 8.3, "centre_eV": -2.99, "lower_mark_eV": -4.9, "upper_mark_eV": -1.1}, "Cl 3p": {"electrons_per_atom": 5.7, "centre_eV": -1.5, "lower_mark_eV": -3.2, "upper_mark_eV": -0.5}}, "shares_within_0.3_eV_of_the_valence_band_top_percent": {"Cl 3p": 88, "Ni 3d": 10, "the rest": 1}, "shares_within_0.3_eV_of_the_conduction_band_bottom_percent": {"Ni 3d": 81, "Cl 3p": 14, "Ca 3d": 1, "the rest": 3}, "shares_of_the_highest_filled_state_percent": {"Cl 3p": 88, "Ni 3d": 11, "the rest": 1}, "shares_of_the_lowest_empty_state_percent": {"Ni 3d": 82, "Cl 3p": 12, "Ca 3d": 1, "the rest": 5}}, "structure": {"cell": {"a": 7.132, "c": 36.415}, "sites": [["Rb", "6c", 0, 0, 0.1289], ["Rb", "6c", 0, 0, 0.2925], ["Ca", "6c", 0, 0, 0.413], ["Ni", "3a", 0, 0, 0], ["Ni", "3b", 0, 0, 0.5], ["Cl", "18h", 0.1575, 0.8425, 0.0383], ["Cl", "18h", 0.1622, 0.8378, 0.4617]], "relaxed_in": "r²SCAN+U+rVV10 (U = 2.4 eV on Ni)", "starting_structure": "a calculated one from the Alexandria database"}, "ground_state": {"method": "r²SCAN+U+rVV10", "program": "our DFT code", "energy_above_hull_meV_per_atom": 33, "magnetic_order": "antiferromagnetic"}, "notes_on_the_results": {"notes": ["The highest energy at which Rb 4p holds most of the states is −8.73 eV, and the next band begins 3.65 eV above that.", "The remaining notes are on the crystal's structure and ground state.", "The spins lie 7.1 Å or more apart and hardly couple, so they would be paramagnetic at all but the lowest temperatures."]}, "run_times": {"this_property": ["Our DFT code, r²SCAN+U+rVV10 single point with density of states, 2 runs (40 atoms, 36 k-points, 200-point k-mesh for the density of states, spin-polarised): 8.1 to 8.3 min each on 16 vCPUs (Intel Xeon).", "Of these, the runs added for the analysis of the shells (methods run: r²SCAN+U+rVV10) used 2.2 vCPU-hours.", "Of these, the runs added for the analysis of the band edges (methods run: r²SCAN+U+rVV10) used 2.2 vCPU-hours.", "A calculation may also rest on runs that weren't added for it."]}}